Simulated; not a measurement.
{"material": "amorphous SiO₂/largely crystalline HfO₂ with an oxide layer of 50% Ga and 50% Ta", "family": "dipole layers between amorphous silica and largely crystalline hafnia", "design": {"dopant": "Ta", "codopant": "Ga", "share": 50}, "added_cations_1e14_per_cm2": {"Ga": 3.63, "Ta": 3.63}, "method": "Learned potentials made this structure. NEP89 quenched the two films, and PET-MAD relaxed them, and then, with every mass set to 25 u, melted the middle of the stack at 5000 K, held it at 3200 K for 4.5 ps, cooled it to 1400 K in 9 ps and then to 100 K, and relaxed it. r²SCAN at 500 eV (PAW, Γ point, dipole correction) then relaxed it for up to 12 steps, towards 0.12 eV/Å. Atoms tagged 0 stayed where the potentials put them, and those tagged 2 moved as one body. The undoped stacks' and crystalline oxides' values were calculated beforehand in the DFT code, with the same PAW files. A threshold shift is the vacuum step of a blank, which is the same stack with a layer of HfO₂, less this stack's.", "check_against_measurements": "This method missed its check: for six elements, differences between mean shifts were 0.32 V off, where 0.25 was allowed and predicting no change gives 0.44. That supports a large change's direction, and not its size. The other quantities are unchecked. No measured shift was compared for Ga.", "limits": "There is no silicon channel, gate metal or fixed charge, and the layer was put at the interface by hand. The potentials have no explicit long-range electrostatics. PET-MAD's energies favour large dipoles more than r²SCAN's do, so it probably exaggerates differences between layers. The slab's free faces can set its gap. The melt's height is fixed by an assumed volume for each oxide, which the added thickness mostly repeats.", "note": "This is one small glass. Its step scatters from glass to glass by 0.6 to 1.2 V, depending on the layer, so only the mean of many is a prediction. A state's shares are as the DFT code divides it among the atoms, and another division would give other shares.", "zero_of_the_shifts": "The blank only adds HfO₂ to HfO₂, which should shift nothing, yet its vacuum step lies 0.26 ± 0.05 V from that of the stack with no layer, for an unknown cause. So the zero of these shifts is unsure by about that much, and those from the blank were mostly more negative than the measured ones.", "threshold_shift_of_all_cells_V": {"mean": 0.022, "standard_error": 0.058, "cells": 127, "mean_from_the_stack_with_no_layer": 0.29}, "r2SCAN": {"vacuum_step_hafnia_less_silica_eV": -1.187, "slab_gap_eV": 4.103, "highest_filled_state_shares": {"O": 0.95, "Si": 0.0, "Hf": 0.01, "Ga": 0.04, "Ta": 0.0}, "lowest_empty_state_shares": {"O": 0.36, "Si": 0.01, "Hf": 0.03, "Ga": 0.07, "Ta": 0.54}, "threshold_shift_V": 0.42, "largest_force_left_eV_per_angstrom": 0.092, "dopants": {"Ga": {"effective_coordination_number": 4.15, "oxygen_bond_angstrom": 1.861, "share_of_its_oxygens_on_Si": 0.2, "share_of_its_oxygens_on_Hf": 0.47}, "Ta": {"effective_coordination_number": 4.39, "oxygen_bond_angstrom": 1.898, "share_of_its_oxygens_on_Si": 0.24, "share_of_its_oxygens_on_Hf": 0.47}}, "Si_O_Si_bridges": 45, "oxygens_on_one_Si": 6, "O_O_bonds": 0}, "structure_from_the_learned_potentials": {"cell_angstrom": [10.5, 10.5, 29.0], "elements": "O Si Si O O Si Si O O Si O O O O O O Si Si O O O O O Si O O O O O Si O O Si Si Si O O O O O Si O Si O O Si O Si O O O O O O Si Si Si O Si O Si O O O O O Si Si Si O O O O O Hf O O O O O Hf O Hf O Hf O O O O Hf O O O O O Hf O Hf Hf O Hf O O Hf Hf O O O O Hf O O Hf O O Hf Hf O Hf Hf O Hf Hf O O O Hf O O O O Hf O Hf O O Hf Hf O O O O O O Ga Ta O O O O O O O Ta O O O Ga O O O O Ta Ga Ga O O Ta", "tags": "100010010110110111110011000011111010011100101100100110011100101100100111222212212121221211222221122221211212112212211212111111212112211222111111111111111111111111111111", "positions_angstrom": [[1.446, 2.715, 10.554], [0.858, 0.258, 6.462], [0.683, 7.931, 6.114], [0.767, 7.976, 7.745], [2.349, 5.091, 16.135], [5.648, 7.048, 6.369], [1.409, 3.101, 6.527], [2.906, 4.696, 12.957], [6.904, 7.275, 5.317], [4.605, 9.896, 12.591], [3.647, 9.846, 17.389], [8.52, 2.298, 7.99], [4.825, 0.757, 11.76], [5.872, 9.005, 12.148], [2.857, 6.079, 7.834], [3.367, 8.993, 12.02], [7.032, 5.488, 13.303], [5.148, 1.978, 10.771], [9.518, 7.257, 10.975], [1.987, 8.716, 9.927], [10.346, 3.455, 6.269], [1.143, 9.414, 5.58], [10.161, 2.673, 14.123], [9.664, 8.861, 11.21], [4.306, 6.373, 5.713], [8.108, 4.556, 6.768], [7.948, 8.412, 7.401], [8.141, 2.042, 5.517], [8.204, 9.536, 11.366], [7.9, 2.802, 9.449], [4.855, 3.344, 14.314], [0.989, 5.16, 9.627], [1.505, 5.504, 12.852], [8.178, 8.204, 5.781], [6.798, 8.926, 10.85], [1.36, 10.481, 7.985], [1.685, 6.778, 5.586], [3.935, 1.822, 9.624], [6.344, 9.555, 9.409], [7.489, 4.217, 14.199], [8.206, 0.493, 6.07], [6.148, 6.028, 7.517], [4.469, 4.168, 12.973], [6.993, 0.261, 7.165], [7.901, 5.47, 11.922], [2.638, 7.885, 11.131], [1.627, 2.932, 8.114], [8.802, 3.104, 6.593], [10.145, 9.518, 9.79], [5.395, 8.51, 7.098], [6.852, 3.969, 9.019], [0.412, 4.632, 12.037], [3.275, 6.608, 10.368], [9.749, 0.4, 6.584], [2.838, 5.842, 6.24], [2.638, 2.802, 9.421], [8.19, 6.42, 10.631], [6.887, 7.352, 10.518], [6.639, 9.308, 7.834], [1.596, 1.596, 5.894], [0.329, 3.929, 10.564], [2.412, 4.269, 5.954], [1.745, 7.074, 12.278], [6.761, 1.902, 10.274], [9.667, 7.594, 5.591], [8.064, 9.692, 5.076], [2.572, 5.569, 9.327], [0.899, 9.18, 8.836], [7.376, 5.182, 8.086], [8.422, 5.884, 9.113], [9.298, 3.356, 10.234], [3.408, 4.218, 9.509], [4.603, 6.561, 22.113], [4.272, 8.31, 23.924], [3.124, 10.061, 23.498], [7.081, 4.811, 23.878], [8.538, 8.338, 19.844], [9.526, 8.314, 23.921], [7.124, 10.064, 21.918], [7.203, 6.723, 14.38], [0.46, 1.311, 22.392], [0.744, 6.108, 14.166], [5.717, 4.81, 22.4], [0.035, 8.977, 12.549], [3.127, 3.06, 23.496], [1.829, 4.816, 23.874], [0.641, 9.918, 18.279], [7.13, 6.555, 21.916], [1.0, 3.147, 18.195], [7.365, 10.049, 19.811], [4.6, 3.061, 22.105], [4.598, 10.063, 22.114], [9.851, 6.564, 22.108], [1.828, 1.311, 23.864], [9.525, 4.816, 23.924], [1.914, 9.977, 19.788], [3.259, 8.481, 19.831], [8.38, 6.561, 23.501], [5.715, 1.313, 22.403], [9.523, 1.307, 23.92], [8.378, 3.062, 23.506], [5.951, 10.075, 18.383], [1.875, 3.065, 21.912], [2.218, 3.052, 19.817], [4.802, 4.917, 18.548], [7.13, 3.061, 21.92], [3.183, 1.168, 19.561], [9.851, 3.065, 22.116], [0.728, 1.335, 20.227], [9.904, 1.219, 18.598], [9.844, 10.061, 22.103], [7.084, 8.31, 23.87], [9.931, 4.749, 18.618], [1.875, 10.058, 21.911], [1.879, 6.56, 21.912], [7.396, 3.02, 19.812], [7.485, 6.578, 19.856], [4.269, 1.315, 23.924], [4.758, 8.349, 18.488], [3.127, 6.56, 23.499], [6.193, 6.706, 18.245], [4.83, 1.283, 18.332], [2.099, 6.597, 19.724], [8.665, 10.164, 18.182], [5.876, 5.034, 16.453], [9.858, 4.749, 16.378], [0.466, 4.815, 22.397], [8.03, 8.081, 16.678], [1.831, 8.313, 23.868], [3.271, 4.798, 19.99], [0.777, 8.22, 20.27], [8.378, 10.06, 23.5], [7.081, 1.315, 23.879], [9.647, 8.35, 18.024], [5.978, 8.286, 20.257], [4.271, 4.807, 23.919], [0.464, 8.314, 22.393], [5.713, 8.312, 22.4], [8.474, 1.265, 20.121], [5.922, 1.406, 20.194], [5.971, 4.855, 20.19], [8.495, 4.775, 20.134], [3.657, 6.585, 18.294], [0.82, 6.464, 18.123], [0.781, 5.994, 16.166], [6.026, 3.14, 15.856], [6.108, 3.09, 18.174], [3.618, 3.215, 18.07], [8.901, 3.01, 18.402], [8.841, 6.416, 18.317], [5.093, 1.624, 16.361], [2.242, 2.077, 15.623], [0.752, 4.801, 20.23], [0.948, 8.236, 14.177], [10.128, 1.342, 16.571], [5.205, 8.063, 16.232], [2.668, 8.212, 14.775], [3.898, 9.35, 15.623], [5.448, 5.468, 12.954], [4.48, 10.199, 14.149], [0.131, 7.816, 15.877], [0.864, 10.128, 14.585], [0.616, 1.394, 15.091], [2.27, 3.465, 16.79], [8.989, 3.643, 15.17], [7.735, 2.48, 15.908], [4.854, 3.309, 11.649], [6.684, 6.955, 16.211]]}, "structure_after_r2SCAN": {"cell_angstrom": [10.5, 10.5, 29.0], "elements": "O Si Si O O Si Si O O Si O O O O O O Si Si O O O O O Si O O O O O Si O O Si Si Si O O O O O Si O Si O O Si O Si O O O O O O Si Si Si O Si O Si O O O O O Si Si Si O O O O O Hf O O O O O Hf O Hf O Hf O O O O Hf O O O O O Hf O Hf Hf O Hf O O Hf Hf O O O O Hf O O Hf O O Hf Hf O Hf Hf O Hf Hf O O O Hf O O O O Hf O Hf O O Hf Hf O O O O O O Ga Ta O O O O O O O Ta O O O Ga O O O O Ta Ga Ga O O Ta", "tags": "100010010110110111110011000011111010011100101100100110011100101100100111222212212121221211222221122221211212112212211212111111212112211222111111111111111111111111111111", "positions_angstrom": [[1.479, 2.682, 10.546], [0.858, 0.258, 6.462], [0.683, 7.931, 6.114], [0.767, 7.976, 7.745], [2.328, 5.044, 15.958], [5.648, 7.048, 6.369], [1.409, 3.101, 6.527], [2.889, 4.695, 12.816], [6.904, 7.275, 5.317], [4.625, 9.832, 12.512], [3.536, 9.816, 17.246], [8.52, 2.298, 7.99], [4.877, 0.647, 11.629], [5.87, 8.889, 12.114], [2.857, 6.079, 7.834], [3.375, 8.943, 11.973], [7.005, 5.455, 13.146], [5.153, 1.908, 10.686], [9.554, 7.283, 10.882], [1.978, 8.704, 9.914], [10.346, 3.455, 6.269], [1.143, 9.414, 5.58], [10.063, 2.581, 13.838], [9.654, 8.883, 11.152], [4.306, 6.373, 5.713], [8.108, 4.556, 6.768], [7.948, 8.412, 7.401], [8.141, 2.042, 5.517], [8.184, 9.524, 11.332], [7.904, 2.798, 9.439], [4.778, 3.34, 14.201], [1.014, 5.121, 9.613], [1.482, 5.481, 12.768], [8.178, 8.204, 5.781], [6.792, 8.898, 10.81], [1.36, 10.481, 7.985], [1.685, 6.778, 5.586], [3.941, 1.768, 9.534], [6.32, 9.573, 9.398], [7.445, 4.174, 14.021], [8.206, 0.493, 6.07], [6.148, 6.028, 7.517], [4.438, 4.139, 12.847], [6.993, 0.261, 7.165], [7.935, 5.471, 11.809], [2.637, 7.85, 11.087], [1.627, 2.932, 8.114], [8.802, 3.104, 6.593], [10.133, 9.568, 9.75], [5.395, 8.51, 7.098], [6.852, 3.969, 9.019], [0.38, 4.601, 11.986], [3.296, 6.585, 10.336], [9.749, 0.4, 6.584], [2.838, 5.842, 6.24], [2.656, 2.77, 9.396], [8.239, 6.431, 10.544], [6.936, 7.354, 10.388], [6.639, 9.308, 7.834], [1.596, 1.596, 5.894], [0.343, 3.881, 10.531], [2.412, 4.269, 5.954], [1.709, 7.051, 12.202], [6.774, 1.878, 10.234], [9.667, 7.594, 5.591], [8.064, 9.692, 5.076], [2.592, 5.534, 9.312], [0.899, 9.18, 8.836], [7.376, 5.182, 8.086], [8.485, 5.861, 9.048], [9.314, 3.321, 10.209], [3.433, 4.184, 9.47], [4.489, 6.478, 21.859], [4.159, 8.227, 23.67], [3.01, 9.978, 23.244], [6.968, 4.728, 23.624], [8.436, 8.267, 19.602], [9.412, 8.231, 23.667], [7.01, 9.981, 21.664], [7.138, 6.705, 14.191], [0.347, 1.228, 22.138], [0.701, 6.072, 14.065], [5.603, 4.727, 22.146], [0.034, 9.008, 12.475], [3.013, 2.978, 23.242], [1.716, 4.733, 23.62], [0.558, 9.855, 18.015], [7.016, 6.472, 21.662], [0.926, 3.078, 17.959], [7.284, 9.98, 19.564], [4.486, 2.978, 21.851], [4.485, 9.981, 21.86], [9.738, 6.482, 21.854], [1.714, 1.228, 23.61], [9.411, 4.733, 23.671], [1.824, 9.908, 19.53], [3.161, 8.409, 19.621], [8.266, 6.478, 23.247], [5.601, 1.23, 22.149], [9.409, 1.224, 23.666], [8.265, 2.979, 23.252], [5.874, 9.99, 18.144], [1.761, 2.982, 21.658], [2.126, 2.973, 19.583], [4.7, 4.85, 18.309], [7.017, 2.979, 21.666], [3.088, 1.095, 19.349], [9.737, 2.982, 21.862], [0.626, 1.254, 19.972], [9.81, 1.148, 18.346], [9.731, 9.978, 21.849], [6.97, 8.228, 23.616], [9.842, 4.661, 18.388], [1.761, 9.975, 21.657], [1.765, 6.478, 21.658], [7.304, 2.946, 19.566], [7.406, 6.497, 19.616], [4.156, 1.233, 23.67], [4.672, 8.274, 18.3], [3.013, 6.477, 23.245], [6.104, 6.642, 18.028], [4.726, 1.184, 18.106], [2.014, 6.522, 19.498], [8.584, 10.102, 17.936], [5.82, 4.98, 16.248], [9.82, 4.641, 16.158], [0.352, 4.732, 22.143], [7.941, 8.034, 16.479], [1.718, 8.23, 23.614], [3.178, 4.715, 19.746], [0.665, 8.144, 19.994], [8.264, 9.977, 23.246], [6.967, 1.232, 23.625], [9.571, 8.288, 17.798], [5.883, 8.206, 20.021], [4.158, 4.724, 23.665], [0.351, 8.232, 22.139], [5.599, 8.229, 22.146], [8.382, 1.193, 19.883], [5.824, 1.338, 19.938], [5.872, 4.769, 19.938], [8.402, 4.693, 19.898], [3.574, 6.523, 18.085], [0.753, 6.347, 17.904], [0.735, 5.915, 16.003], [5.99, 3.053, 15.707], [6.037, 3.025, 17.906], [3.549, 3.12, 17.841], [8.802, 2.932, 18.16], [8.759, 6.334, 18.074], [5.036, 1.521, 16.141], [2.178, 2.079, 15.34], [0.654, 4.711, 19.996], [0.919, 8.202, 14.081], [10.092, 1.344, 16.324], [5.122, 8.031, 16.054], [2.642, 8.14, 14.675], [3.83, 9.33, 15.484], [5.438, 5.414, 12.736], [4.468, 10.19, 14.048], [0.063, 7.766, 15.753], [0.915, 10.068, 14.509], [0.566, 1.36, 14.837], [2.203, 3.401, 16.567], [8.94, 3.545, 14.942], [7.686, 2.374, 15.668], [4.793, 3.207, 11.571], [6.596, 6.909, 16.019]]}, "run_times": ["melt and quench of 2 cells with the learned potential PET-MAD, 64 runs (168 atoms): 1,980 to 5,431 s each on 4 vCPUs (AMD EPYC, Intel Xeon).", "r²SCAN relaxation, 128 runs (168 atoms): 87 to 1,129 s each on 16 vCPUs (AMD EPYC, Intel Xeon).", "HSE06 single point, 4 runs (168 atoms): 411 to 964 s each on 16 vCPUs (AMD EPYC, Intel Xeon)."]}